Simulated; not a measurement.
{"material": "amorphous Sc₀.₈Ga₀.₂O₁.₅ on GaN", "family": "amorphous insulators on GaN and silicon carbide", "design": {"channel": "GaN", "host": "Sc", "guest": "Ga", "share": 0.2, "nitrogen": 0}, "what": "one cell of amorphous Sc₀.₈Ga₀.₂O₁.₅", "formula": "Ga9Sc35O66", "method": "Quenched from the melt with the learned potential PET-MAD, which also gave the vibrations, and relaxed with its cell in r²SCAN (our DFT code). The gap with vibrations is from one snapshot, so its difference from the gap at rest is noisy. A gap is at Γ. It passes over one filled level for every 20 anions, and up to as many empty ones that are spread over fewer than ten atoms. Our DFT code is version 0.2.0, and VASP is version 6.6.1, in our patched build r10. PET-MAD gives forces in two ways, as the gradient of its energy and by a quicker direct prediction, which needn't agree with it. This cell was quenched with the gradient, and the glasses in the method's own check against measurements with the direct forces. The optical permittivity is from r²SCAN in VASP.", "check_against_measurements": {"summary": "Barriers for holes were compared with 18 photoemission values from three groups, mostly of simple oxides on GaN. A change of insulator within one group's values was 0.63 eV off, against 1.03 eV for predicting no change, but among the metal oxides alone it was hardly better than predicting no change. Barriers for electrons failed the same check (1.6 eV off, no better than no change), and oxynitrides, the interface's own dipole and the other properties are unchecked.", "properties": {"barrier for holes": {"bar": "missed, with an error in a change of 0.63 eV, where 0.5 was allowed and predicting no change gives 1.03", "least_change_taken_as_resolved": "0.65 eV"}}, "failed": {"barrier for electrons": "an error in a change of 1.63 eV, against a bar of 0.50 and 1.60 for predicting no change"}}, "known_limit": "Against 12 measured cases on GaN and SiC, ten of this method's conduction edges were within about 0.8 eV, as often high as low. MgO's was about 3 eV too low, and that of an oxide of Al and Ti 1.5 eV too high. So a change in the barrier for electrons between insulators was no better than predicting none.", "caveats": ["By our own rule, a cell is partly crystallised if its cations' strongest Bragg peak is over half a perfect crystal's. Glassy ones have 0.15 to 0.4 of it, and some lie between.", "The hybrid's gaps of these glasses can miss those of real films by about 2 eV either way. Silica's is 9.9 eV against a measured 8.9 (Afanas'ev and Stesmans, 2000), and MgO's barriers on GaN are 2.3 eV for holes and 0.1 for electrons, against a measured 1.2 and 2.8 (Supardan and colleagues, 2019)."], "quench_ps": 13.8, "partly_crystallised": false, "density_g_cm3": 3.83, "optical_permittivity_zz": 3.895, "gap_ev": {"r2scan": 4.091, "hse06": 5.193, "dielectric_dependent_pbe0": 6.001, "dielectric_dependent_pbe0_with_vibrations": 5.674}, "cations": {"Ga": {"anions_around": 4.333, "median_bond_angstrom": 1.863}, "Sc": {"anions_around": 5.686, "median_bond_angstrom": 2.105}}, "largest_force_left_ev_angstrom": 0.023, "structure_from_learned_potential": {"lattice_angstrom": [[11.24, 0.0, 0.0], [0.0, 11.24, 0.0], [0.0, 0.0, 11.24]], "sites_fractional": [["O", 0.1071, 0.3205, 0.7886], ["Sc", 0.562, 0.1983, 0.0012], ["O", 0.6763, 0.4447, 0.7318], ["O", 0.3423, 0.1491, 0.573], ["O", 0.1038, 0.8627, 0.6287], ["Sc", 0.3004, 0.9624, 0.595], ["Sc", 0.5462, 0.5369, 0.4567], ["Sc", 0.3841, 0.2826, 0.4671], ["Sc", 0.2301, 0.8473, 0.3039], ["O", 0.7362, 0.5668, 0.5091], ["Sc", 0.272, 0.3329, 0.1299], ["O", 0.7321, 0.1649, 0.978], ["O", 0.3686, 0.4872, 0.1515], ["O", 0.1497, 0.3889, 0.0103], ["O", 0.1424, 0.6022, 0.6307], ["O", 0.2095, 0.3464, 0.5397], ["Sc", 0.2513, 0.0093, 0.9366], ["O", 0.4383, 0.2617, 0.1242], ["Sc", 0.8368, 0.1562, 0.5013], ["O", 0.928, 0.5658, 0.2], ["Ga", 0.5376, 0.0611, 0.7506], ["Sc", 0.7448, 0.7444, 0.4828], ["Sc", 0.276, 0.5661, 0.2866], ["O", 0.9835, 0.2484, 0.5268], ["O", 0.9161, 0.0101, 0.5777], ["O", 0.4884, 0.5993, 0.7878], ["O", 0.491, 0.6686, 0.3176], ["Sc", 0.315, 0.6941, 0.0221], ["O", 0.2446, 0.1719, 0.0075], ["O", 0.756, 0.13, 0.3312], ["Sc", 0.0071, 0.4196, 0.1286], ["Ga", 0.0507, 0.6272, 0.4968], ["O", 0.5413, 0.3915, 0.9558], ["O", 0.1999, 0.6283, 0.8907], ["O", 0.5554, 0.2261, 0.7422], ["Sc", 0.7918, 0.5719, 0.7007], ["O", 0.8793, 0.9264, 0.8569], ["Ga", 0.7467, 0.8407, 0.7966], ["O", 0.3421, 0.8676, 0.9884], ["O", 0.044, 0.8952, 0.2881], ["Ga", 0.4958, 0.8019, 0.4174], ["O", 0.5073, 0.3912, 0.5646], ["O", 0.2873, 0.2386, 0.3127], ["O", 0.6654, 0.8419, 0.1148], ["Sc", 0.598, 0.6307, 0.9243], ["Sc", 0.283, 0.4927, 0.6013], ["Ga", 0.6557, 0.3133, 0.63], ["Ga", 0.1959, 0.1058, 0.3406], ["O", 0.9749, 0.4929, 0.4462], ["O", 0.9417, 0.4837, 0.7271], ["O", 0.2818, 0.0072, 0.2357], ["Sc", 0.0498, 0.3402, 0.387], ["O", 0.5898, 0.8109, 0.8582], ["Sc", 0.1716, 0.7421, 0.7504], ["Sc", 0.9552, 0.3097, 0.6917], ["O", 0.8519, 0.0214, 0.1537], ["O", 0.9449, 0.7714, 0.0825], ["O", 0.1509, 0.4276, 0.251], ["Sc", 0.4247, 0.1243, 0.2337], ["O", 0.4719, 0.9509, 0.6532], ["O", 0.6397, 0.8729, 0.3768], ["O", 0.7764, 0.6866, 0.3035], ["O", 0.0733, 0.0146, 0.0386], ["Sc", 0.0332, 0.9884, 0.7386], ["Ga", 0.9869, 0.8853, 0.9777], ["O", 0.4911, 0.7002, 0.0489], ["O", 0.5111, 0.196, 0.3719], ["O", 0.7943, 0.2219, 0.6782], ["O", 0.3291, 0.3906, 0.7411], ["O", 0.6904, 0.9973, 0.7508], ["Sc", 0.8157, 0.4978, 0.3484], ["O", 0.9347, 0.7481, 0.4625], ["Ga", 0.0095, 0.0268, 0.1906], ["Sc", 0.6223, 0.6955, 0.1989], ["O", 0.9551, 0.5052, 0.9741], ["O", 0.623, 0.4527, 0.3146], ["Sc", 0.0848, 0.2191, 0.9455], ["O", 0.7725, 0.6653, 0.8721], ["O", 0.7704, 0.7564, 0.6593], ["O", 0.6792, 0.5648, 0.0849], ["Sc", 0.8497, 0.6243, 0.0337], ["Sc", 0.0191, 0.9104, 0.4826], ["O", 0.5515, 0.0416, 0.1388], ["O", 0.1097, 0.8721, 0.8657], ["Sc", 0.5009, 0.4134, 0.7847], ["O", 0.3214, 0.7901, 0.6908], ["Sc", 0.491, 0.7693, 0.7042], ["O", 0.66, 0.2843, 0.1646], ["O", 0.3527, 0.8676, 0.4359], ["O", 0.1717, 0.0062, 0.4639], ["O", 0.0499, 0.1546, 0.2869], ["O", 0.3573, 0.5098, 0.4387], ["Sc", 0.2445, 0.2405, 0.6922], ["Sc", 0.7993, 0.1111, 0.8285], ["Sc", 0.0903, 0.4875, 0.8644], ["Sc", 0.6941, 0.9753, 0.2332], ["O", 0.8974, 0.3467, 0.2742], ["Ga", 0.652, 0.2715, 0.3358], ["O", 0.1398, 0.6829, 0.3689], ["Sc", 0.9592, 0.7263, 0.2657], ["O", 0.9736, 0.1459, 0.8097], ["O", 0.4785, 0.0555, 0.9082], ["O", 0.2587, 0.7195, 0.1838], ["Sc", 0.5458, 0.4269, 0.1331], ["Sc", 0.8201, 0.2051, 0.1496], ["O", 0.7276, 0.3075, 0.4799], ["O", 0.2079, 0.0645, 0.7602], ["Sc", 0.5214, 0.8965, 0.0091], ["O", 0.9583, 0.2587, 0.0581], ["O", 0.5499, 0.7092, 0.5443]]}, "structure_after_r2scan": {"lattice_angstrom": [[11.793, -0.171, -0.321], [-0.171, 10.965, 0.111], [-0.321, 0.111, 10.932]], "sites_fractional": [["O", 0.1075, 0.3342, 0.7807], ["Sc", 0.5677, 0.2021, 0.0007], ["O", 0.6808, 0.4459, 0.736], ["O", 0.3256, 0.1466, 0.5801], ["O", 0.1288, 0.8933, 0.6401], ["Sc", 0.3107, 0.952, 0.5764], ["Sc", 0.5515, 0.5406, 0.4557], ["Sc", 0.3874, 0.285, 0.4757], ["Sc", 0.2277, 0.8416, 0.3079], ["O", 0.7378, 0.5694, 0.5107], ["Sc", 0.2692, 0.3348, 0.1299], ["O", 0.7294, 0.1696, 0.9785], ["O", 0.3608, 0.4969, 0.151], ["O", 0.144, 0.3928, 0.0095], ["O", 0.1337, 0.6026, 0.6599], ["O", 0.1949, 0.3566, 0.5289], ["Sc", 0.2268, 0.9987, 0.9869], ["O", 0.4371, 0.2685, 0.1169], ["Sc", 0.8355, 0.151, 0.5008], ["O", 0.9204, 0.559, 0.2049], ["Ga", 0.5474, 0.0584, 0.745], ["Sc", 0.7528, 0.7513, 0.483], ["Sc", 0.2698, 0.5599, 0.298], ["O", 0.9817, 0.2425, 0.5324], ["O", 0.9267, 0.0049, 0.5708], ["O", 0.4877, 0.5882, 0.7653], ["O", 0.5014, 0.6729, 0.3129], ["Sc", 0.3245, 0.674, 0.0371], ["O", 0.232, 0.1743, 0.0403], ["O", 0.7422, 0.1309, 0.337], ["Sc", 0.0107, 0.4208, 0.1264], ["Ga", 0.0515, 0.6239, 0.5108], ["O", 0.5406, 0.4019, 0.9465], ["O", 0.2143, 0.6276, 0.8963], ["O", 0.5715, 0.2246, 0.7373], ["Sc", 0.7929, 0.5761, 0.7027], ["O", 0.875, 0.9295, 0.8569], ["Ga", 0.7417, 0.8378, 0.7962], ["O", 0.3402, 0.8611, 0.9836], ["O", 0.0415, 0.8867, 0.2861], ["Ga", 0.5087, 0.8097, 0.4103], ["O", 0.528, 0.3814, 0.5568], ["O", 0.2964, 0.2347, 0.309], ["O", 0.6564, 0.8461, 0.1099], ["Sc", 0.595, 0.6139, 0.9159], ["Sc", 0.2734, 0.5048, 0.6008], ["Ga", 0.6691, 0.3173, 0.6248], ["Ga", 0.2007, 0.1019, 0.3144], ["O", 0.9732, 0.4901, 0.4525], ["O", 0.9352, 0.4887, 0.7282], ["O", 0.2727, 0.9988, 0.2062], ["Sc", 0.0509, 0.3364, 0.3951], ["O", 0.5874, 0.8048, 0.85], ["Sc", 0.1888, 0.7546, 0.7616], ["Sc", 0.9517, 0.314, 0.6918], ["O", 0.8456, 0.0299, 0.1663], ["O", 0.9207, 0.7724, 0.0856], ["O", 0.1508, 0.4249, 0.2558], ["Sc", 0.422, 0.1245, 0.2279], ["O", 0.4718, 0.9502, 0.6466], ["O", 0.6494, 0.8789, 0.3782], ["O", 0.7776, 0.6899, 0.3036], ["O", 0.057, 0.0131, 0.0459], ["Sc", 0.0307, 0.9955, 0.7487], ["Ga", 0.978, 0.878, 0.9782], ["O", 0.495, 0.6837, 0.0406], ["O", 0.5069, 0.1996, 0.3761], ["O", 0.7942, 0.2187, 0.6709], ["O", 0.3382, 0.3784, 0.7157], ["O", 0.6923, 0.9958, 0.7439], ["Sc", 0.8158, 0.4844, 0.3581], ["O", 0.9474, 0.7472, 0.4685], ["Ga", 0.9964, 0.0276, 0.1967], ["Sc", 0.6262, 0.6911, 0.1943], ["O", 0.9648, 0.5236, 0.9737], ["O", 0.6135, 0.4573, 0.3097], ["Sc", 0.0863, 0.2205, 0.9428], ["O", 0.7614, 0.6659, 0.8708], ["O", 0.7894, 0.7642, 0.6594], ["O", 0.6804, 0.5602, 0.0828], ["Sc", 0.8422, 0.6142, 0.0335], ["Sc", 0.0337, 0.913, 0.4841], ["O", 0.5423, 0.0428, 0.1418], ["O", 0.0983, 0.8628, 0.8776], ["Sc", 0.5064, 0.4033, 0.7637], ["O", 0.3224, 0.7731, 0.666], ["Sc", 0.4877, 0.7634, 0.6948], ["O", 0.6564, 0.2871, 0.1622], ["O", 0.3728, 0.8767, 0.4172], ["O", 0.1892, 0.9875, 0.4373], ["O", 0.0562, 0.1536, 0.2934], ["O", 0.3674, 0.5014, 0.4503], ["Sc", 0.2264, 0.2405, 0.6883], ["Sc", 0.7993, 0.1111, 0.8331], ["Sc", 0.0863, 0.5015, 0.8572], ["Sc", 0.6882, 0.9817, 0.23], ["O", 0.8994, 0.3387, 0.275], ["Ga", 0.6443, 0.2711, 0.3355], ["O", 0.1657, 0.6731, 0.4051], ["Sc", 0.9411, 0.7252, 0.2678], ["O", 0.9636, 0.1553, 0.8091], ["O", 0.4995, 0.0542, 0.9038], ["O", 0.2519, 0.7128, 0.1897], ["Sc", 0.5343, 0.4304, 0.1311], ["Sc", 0.8181, 0.2161, 0.147], ["O", 0.7413, 0.3225, 0.4694], ["O", 0.1785, 0.0922, 0.8116], ["Sc", 0.5152, 0.892, 0.9994], ["O", 0.9563, 0.2591, 0.0529], ["O", 0.5644, 0.7159, 0.5438]]}, "run_times": ["r²SCAN and HSE06 on the channel's crystal in our DFT code (4 atoms): 11 s on 16 vCPUs (Intel Xeon).", "melt and quench of the insulator on the channel with PET-MAD, 10 runs (292 atoms): 1,107 to 1,439 s each on 16 vCPUs (AMD EPYC).", "r²SCAN relaxation of the stack in our DFT code, 10 runs (382 atoms): 378 to 1,199 s each on 16 vCPUs (Intel Xeon).", "melt, quench and vibrations of the glass with PET-MAD, on its energy's gradient, 6 runs (110 atoms): 4,109 to 4,244 s each on 4 vCPUs (AMD EPYC).", "r²SCAN relaxation of the glass in our DFT code, 6 runs (110 atoms): 87 to 909 s each on 16 vCPUs (AMD EPYC, Intel Xeon).", "levels of the glass in our DFT code, once with HSE06 and twice with dielectric-dependent PBE0, 6 runs (110 atoms): 271 to 632 s each on 16 vCPUs (AMD EPYC)."]}